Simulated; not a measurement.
{"formula": "Pb2CuBr5", "space_group": "C2/c", "property": "electric field gradients and quadrupole couplings", "method": {"name": "r²SCAN+rVV10", "program": "dft", "known_error": "In our tests on 74 crystals, 83 quadrupole couplings of various elements lay typically 10% from the measured ones, and within 25% four times in five, though small ones can be far off."}, "notes": ["The gradients are for atoms at rest. Vzz is the tensor's principal value of largest size. A coupling is the size of eQVzz/h, for the isotope's tabulated quadrupole moment Q (Stone, IAEA, INDC(NDS)-0833, 2021). A site's number counts its element's sites in the structure's order.", "Spin–orbit coupling is left out, which can move the gradients at and beside Pb. In our tests it moved some heavy elements' by next to nothing, and Bi's in Bi₂Se₃ by over half.", "We haven't compared a gradient at Pb1 and Pb2 with measurement, so the known error doesn't cover it.", "The remaining notes are on the crystal's structure and ground state.", "r²SCAN binds monovalent Cu in halides too weakly against divalent Cu and the metal, by 0.3 to 0.5 eV for each Cu atom in our tests against measurement. So it makes the real CuCl, CuBr and CuI unstable, and halides with less Cu too stable.", "r²SCAN+rVV10 puts Cu's and Ag's filled d levels too high, so such a compound's gap is typically 1 to 2 eV too narrow, and can close.", "With spin–orbit coupling a gap in r²SCAN+rVV10 is usually too narrow, so it needn't be nearer the real one than the gap without."], "caution": "Some of these results are doubtful; see the notes after them.", "structure": {"cell": {"a": 11.126, "b": 11.093, "c": 11.055, "beta": 120.97}, "sites": [["Pb", "4a", 0, 0, 0], ["Pb", "4c", 0.25, 0.25, 0], ["Cu", "4e", 0, 0.3803, 0.25], ["Br", "4e", 0, 0.8695, 0.25], ["Br", "8f", 0.0975, 0.2341, 0.1557], ["Br", "8f", 0.1981, 0.4818, 0.4379]], "relaxed_in": "r²SCAN+rVV10", "starting_structure": "a calculated one from the Alexandria database"}, "values": {"sites": {"Pb1": {"Vzz_1e21_V_per_m2": 23.1, "asymmetry": 0.58}, "Pb2": {"Vzz_1e21_V_per_m2": 18.0, "asymmetry": 0.59}, "Cu": {"Vzz_1e21_V_per_m2": -1.73, "asymmetry": 0.99, "isotope": "63Cu", "quadrupole_coupling_size_MHz": 9.2, "highest_NQR_line_MHz": 5.31}, "Br1": {"Vzz_1e21_V_per_m2": 12.2, "asymmetry": 0.03, "isotope": "79Br", "quadrupole_coupling_size_MHz": 91.2, "highest_NQR_line_MHz": 45.6}, "Br2": {"Vzz_1e21_V_per_m2": 17.6, "asymmetry": 0.89, "isotope": "79Br", "quadrupole_coupling_size_MHz": 131, "highest_NQR_line_MHz": 73.8}, "Br3": {"Vzz_1e21_V_per_m2": 16.5, "asymmetry": 0.93, "isotope": "79Br", "quadrupole_coupling_size_MHz": 123, "highest_NQR_line_MHz": 69.8}}}, "ground_state": {"method": "r²SCAN+rVV10", "program": "dft", "energy_above_hull_meV_per_atom": 123, "magnetic_order": "none"}, "notes_on_the_results": {"notes": ["By Löwdin's projections, Cu's d orbitals hold 9.87 electrons, and dxy + dx²−y² − (dxz + dyz)/2 − dz² is +0.01, with z along the axis of Vzz. These counts move charge from anions to cations, so they compare only between sites with like neighbours, and to about 0.03 electron. A positive imbalance makes Vzz more positive, but uneven p orbitals, which aren't counted, often outweigh it.", "Where the asymmetry is near 1, Vzz's sign and axis say little.", "The remaining notes are on the crystal's structure and ground state.", "The crystal's relaxation moved far from the starting structure."]}, "run_times": {"this_property": ["r²SCAN+rVV10 single point with electric field gradients (16 atoms, 64 k-points): 20 s on 16 vCPUs (Intel Xeon).", "r²SCAN+rVV10 single point (16 atoms, 64 k-points): 25 s on 16 vCPUs (Intel Xeon).", "Together these used 12 vCPU-minutes."]}}